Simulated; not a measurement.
{"formula": "Ba2Ag2ZnO2Se2", "space_group": "Cmce", "property": "electronic permittivity and Born charges", "method": {"name": "HSE06 perturbation theory, with the ions held, on the structure from r²SCAN", "program": "dft", "known_error": "In our tests of HSE06 on 19 crystals without moments, the electronic permittivity was typically 2% from the measured one, and at worst 35% too low."}, "notes": ["The indices and the reflectance, at normal incidence, hold well below the gap and above the vibrations, and the polarisability is by Clausius and Mossotti's relation. A single permittivity is a mean over directions, and the single index and the reflectance follow from the mean electronic permittivity. The principal indices are listed lowest first, and the birefringence is their spread.", "Tensors have x along a and y in the plane of a and b, and a Born tensor is that of the atom at its site's listed position, with a row for each direction of the field.", "The remaining notes are on the crystal's structure and ground state.", "r²SCAN puts Cu's and Ag's filled d levels too high, so such a compound's gap is typically 0.6 to 1.1 eV too narrow, and can close."], "caution": "Some of these results are doubtful; see the notes after them.", "structure": {"cell": {"a": 20.159, "b": 6.063, "c": 6.063}, "sites": [["Ag", "8e", 0.25, 0.2476, 0.25], ["Ba", "8d", 0.4131, 0, 0], ["Zn", "4a", 0, 0, 0], ["O", "8f", 0, 0.2156, 0.2156], ["Se", "8d", 0.163, 0, 0]], "relaxed_in": "r²SCAN", "starting_structure": "a calculated one from the Materials Project"}, "values": {"electronic_permittivity": 5.81, "refractive_index": 2.41, "principal_refractive_indices": [2.408, 2.408, 2.413], "birefringence": 0.006, "reflectance_below_the_gap": 0.171, "electronic_polarisability_Å3_per_formula_unit": 27.2, "electronic_permittivity_tensor": [[5.82, 0, 0], [0, 5.8, 0], [0, 0, 5.8]], "born_charges_e": [{"site": "Ag", "mean": 1.07, "tensor": [[0.79, 0, 0], [0, 1.2, 0], [0, 0, 1.2]]}, {"site": "Ba", "mean": 2.92, "tensor": [[3.31, 0, 0], [0, 2.73, -0.06], [0, 0.06, 2.73]]}, {"site": "Zn", "mean": 2.21, "tensor": [[2.29, 0, 0], [0, 2.16, -0.04], [0, -0.04, 2.16]]}, {"site": "O", "mean": -2.7, "tensor": [[-2.97, 0, 0], [0, -2.56, -0.05], [0, -0.05, -2.56]]}, {"site": "Se", "mean": -2.39, "tensor": [[-2.27, 0, 0], [0, -2.45, 0.03], [0, 0.04, -2.45]]}]}, "ground_state": {"method": "r²SCAN", "program": "dft", "energy_above_hull_meV_per_atom": 21, "magnetic_order": "none"}, "notes_on_the_results": {"notes": ["Those differ slightly, which adds to the error of any difference between the runs, and can by itself fail a check.", "The field's k-mesh was a little too coarse. So HSE06's response is corrected by two thirds of the change that r²SCAN shows from that mesh to a converged one, since HSE06's electronic permittivity changed by about that share in our tests. Uncorrected, the mean electronic permittivity is 5.71.", "The structure's stability wasn't tested in HSE06. In r²SCAN a vibration at Γ is imaginary, at 37i cm⁻¹."]}, "run_times": {"this_property": ["HSE06 single point (18 atoms, 15 k-points): 14 s on 16 vCPUs (AMD EPYC).", "HSE06 DFPT permittivity and Born charges with their ground state (18 atoms, 15 k-points): 11 min on 32 vCPUs (Intel Xeon).", "r²SCAN DFPT permittivity and Born charges with their ground state (18 atoms, 15 k-points): 2.6 min on 16 vCPUs (Intel Xeon).", "r²SCAN DFPT permittivity and Born charges with their ground state (18 atoms, 48 k-points, further k-points of its own for the field's response): 38 s on 16 vCPUs (AMD EPYC).", "Together these used 6.8 vCPU-hours."]}}